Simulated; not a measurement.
{"formula": "Ca6Al2Sb", "space_group": "Immm", "property": "optical response and colour of a metal", "method": {"name": "r²SCAN", "program": "dft", "known_error": "In our tests on 21 metals, its reflectance near 633 nm missed the measured one by 4 percentage points in the median, but by 19 to 28 in copper, TiN and AuAl₂, and in an earlier test by 38 in VN."}, "notes": ["The spectrum is that of independent particles, without local fields or spin–orbit coupling. The free electrons' damping isn't calculated, but taken as 0.1 eV. The transitions between bands are smeared by 0.1 eV, and their lifetimes, which would smooth peaks and dips, are left out.", "A reflectance is a flat surface's at normal incidence, and the colour is that of its mirror reflection in daylight. They and ε are means over polarisations. The film is free-standing and has that mean ε, and the sunlight is AM1.5G. The sphere is far smaller than the wavelength, and a value for a range is a mean over photon energy. The dip is the lowest clear local minimum from 390 to 750 nm, and its place is only rough.", "The lowest plasmon is taken as the first energy at which ε₁ rises through zero with an ε₂ under 2, or under 5 if that zero is sharp. The strongest peak of energy loss can lie far higher. Over 8 eV ε₁ often grazes zero, so the plasmon can be many eV wide, and another zero could have counted. Its energy hasn't been tested against measurement."], "structure": {"cell": {"a": 10.056, "b": 10.217, "c": 11.197}, "sites": [["Ca", "8l", 0, 0.2907, 0.2418], ["Ca", "8m", 0.2065, 0, 0.1721], ["Ca", "8n", 0.2679, 0.318, 0], ["Al", "4g", 0, 0.1349, 0], ["Al", "4i", 0, 0, 0.3857], ["Sb", "2b", 0, 0.5, 0.5], ["Sb", "2d", 0.5, 0, 0.5]], "relaxed_in": "r²SCAN", "starting_structure": "a calculated one from the Alexandria database"}, "values": {"unscreened_plasma_energy_of_free_electrons_eV": 1.83, "least_unscreened_plasma_energy_over_polarisations_eV": 1.45, "polarisation_of_plasmon_and_onset": "along b", "lowest_plasmon_eV": 10.88, "interband_onset_eV": null, "reflectance_percent": {"450 nm": 50, "550 nm": 47, "633 nm": 46, "650 nm": 47}, "permittivity_at_633_nm": {"ε1": -0.01, "ε2": 11}, "dip_in_reflectance": {"wavelength_nm": 610, "reflectance_percent": 45}, "interband_ε2": {"0.5 eV": 52, "0.75 eV": 28, "1 eV": 20, "1.25 eV": 20, "1.5 eV": 17, "2 eV": 12, "3 eV": 6.5, "5 eV": 4.9}, "plasmonic_quality_−ε1/ε2_at_633_nm": 0.0, "colour_CIELAB": {"L*": 74, "a*": -1, "b*": -3, "C*": 3}, "sunlight_absorbed_by_an_opaque_piece_percent": 48, "daylight_through_a_10_nm_film_percent": 35, "width_of_hyperbolic_range_eV": 0.0, "absorption_of_a_small_sphere_in_water_um2_per_um3": {"400 to 700 nm": 27, "700 to 1350 nm": 8.3}, "mean_interband_ε2_from_800_to_2500_nm": 25}, "ground_state": {"method": "r²SCAN", "program": "dft", "energy_above_hull_meV_per_atom": 96, "magnetic_order": "none"}, "notes_on_the_results": {"notes": ["The free electrons' plasma energy is 1.83 eV (1.5 along a, 2.2 along b and 1.8 along c). The plasmon is given for light polarised along b, where the crystal conducts best. That polarisation's ε₁ first rises through zero at 1.38 eV, but with an ε₂ of 14 that is too damped to count as a plasmon. The lowest zero that is sharp, or has little loss, is the plasmon at 10.88 eV.", "For light polarised along b, the ε₂ of the transitions between bands is already over 1 at 0.3 eV, the lowest energy that is looked at, so no onset is given. A clear window, in which it stays under 1 just above the plasmon, is looked for only where the plasmon lies under 5 eV.", "At 633 nm, by axis, ε is 1.6 + 11i along a, 1.5 + 15i along b and −3.1 + 8.3i along c. Depending on the polarisation, it reflects 41% along a, 47% along b and 49% along c, a contrast of 8 points.", "The absorption of a small sphere of it in water has no strong, clear peak between 0.5 and 5 eV, but rises to 76 μm² per μm³ by 5 eV. The sphere's plasmon needs ε₁ near −3.5 and a small ε₂.", "From 0.3 eV, the lowest energy that is looked at, to 1.49 eV, ε₁ is negative for one polarisation and positive for another, and that is the widest of several such stretches. But to count as hyperbolic it has to be larger in size than ε₂ in both, and no such range is 0.05 eV wide. Within that stretch it comes nearest at 0.76 eV, where ε is 8.4 + 25i along a, −19 + 28i along b and −12 + 32i along c."]}, "run_times": {"this_property": ["r²SCAN single point with independent-particle optics (18 atoms, 108 k-points, 297 bands, k·p interpolation between the k-points): 59 s on 16 vCPUs (AMD EPYC)."]}}